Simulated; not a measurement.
{"formula": "Ba3La3Cu6O14", "space_group": "Fmm2", "property": "band gap", "method": {"name": "HSE06, without phonons or spin–orbit coupling", "program": "dft", "known_error": "In our tests HSE06 left no gap in two magnets that are measured to have one of about 1 eV or more."}, "notes": ["The calculation keeps the crystal's symmetry, so it could miss a gap that needs orbitals or charges to order, or atoms to pair.", "The remaining notes are on the crystal's structure and ground state.", "r²SCAN binds monovalent Cu in oxides too weakly against divalent Cu and the metal, by about 0.1 eV for each Cu atom in our test against measurement. So it makes Cu₂O unstable against CuO and Cu, though the real one is stable.", "Without a U, r²SCAN can turn an insulating oxide or halide with moments into a metal.", "r²SCAN can give a metal moments that are too large, or that the real one lacks, and can choose the wrong order."], "caution": "Some of these results are doubtful; see the notes after them.", "structure": {"cell": {"a": 7.709, "b": 7.852, "c": 23.353}, "sites": [["Ba", "4a", 0, 0, 0], ["Ba", "4a", 0, 0, 0.1808], ["Ba", "4a", 0, 0, 0.5019], ["La", "4a", 0, 0, 0.3403], ["La", "4a", 0, 0, 0.6819], ["La", "4a", 0, 0, 0.8406], ["Cu", "8b", 0.25, 0.25, 0.0927], ["Cu", "8b", 0.25, 0.25, 0.2637], ["Cu", "8b", 0.25, 0.25, 0.4169], ["O", "8b", 0.25, 0.25, 0.014], ["O", "8b", 0.25, 0.25, 0.1717], ["O", "8c", 0, 0.2419, 0.7687], ["O", "8c", 0, 0.2487, 0.4058], ["O", "8d", 0.2158, 0, 0.5987], ["O", "8d", 0.249, 0, 0.7706], ["O", "8d", 0.2506, 0, 0.407]], "relaxed_in": "r²SCAN", "starting_structure": "a calculated one from the Materials Project"}, "values": {"band_gap_eV": 0.0, "sizes_of_the_largest_moments_within_atomic_spheres_μB": {"Cu": 0.68}}, "ground_state": {"method": "r²SCAN", "program": "dft", "energy_above_hull_meV_per_atom": 12, "band_gap_eV": 0.0, "magnetic_order": "antiferromagnetic"}, "notes_on_the_results": {"notes": ["HSE06's run for the gap ends with other moments than the ground state's: the moment on one Cu goes from 0.01 to 0.32 μB."]}, "run_times": {"this_property": ["HSE06 single point with band energies, 2 runs (26 atoms, 75 k-points, spin-polarised): 5.5 min (bands at 7 k-points) and 6.5 min (bands at 6 k-points) on 32 vCPUs (Intel Xeon).", "PBEsol+U single point, 2 runs (26 atoms, 9 k-points, spin-polarised): 33 to 40 s each on 4 vCPUs (Intel Xeon).", "PBEsol+U search for the lowest filling of the orbitals (26 atoms, 9 k-points, spin-polarised, light settings): 2.2 min on 4 vCPUs (Intel Xeon).", "Together these used 6.6 vCPU-hours."]}}